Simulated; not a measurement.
{"formula": "Rh2PtIn3", "space_group": "P-3m1", "property": "orbital make-up of the electronic states", "method": {"name": "r²SCAN, with Löwdin's projections of the states", "program": "our DFT code", "known_error": "In our tests on 61 crystals, our DFT code and VASP agreed within 0.05 eV on a centre and 1 point on a share nine times in ten, but another choice of orbitals often changes a share by 10 to 60% of itself, and typically moves a centre by 0.1 eV, or by 0.3 for an early metal's d and 0.7 for a metal's p."}, "notes": ["Our DFT code projects the states on free atoms' orbitals, made orthogonal by Löwdin's method, and our own script averages over energy, so counts and shares are approximate.", "A shell's centre is the mean energy of the middle 80% of its filled states, over all its element's atoms, and its marks are the means around their 10% and 90% points. Its count includes its share of the bonds, so a formally empty shell has one too.", "Energies are from the Fermi level, and states are counted down to −12 eV, or −17 for In 5s and In 5p. A shell may have gaps between its marks, so its centre is a mean and needn't be a level. Weight in a distant band can pull a mark far out, and the centre too.", "Densities of states are of both spins, and are converged to about 5%, except beside narrow peaks and in dips. Those at the Fermi level are averaged over about 0.1 eV, so beside a steep edge they take in its tail.", "The rest of the states lies in shells that aren't named, such as most elements' outer s, or in no orbital, as between the atoms. Most metals' empty p shells aren't projected on, so their neighbours' counts and shares take in part of that weight.", "These states are calculated without spin–orbit coupling, which would split In 5p and Pt 5d."], "structure": {"cell": {"a": 4.565, "c": 11.218}, "sites": [["Rh", "1a", 0, 0, 0], ["Rh", "1b", 0, 0, 0.5], ["Rh", "2d", "1/3", "2/3", 0.1642], ["Pt", "2d", "1/3", "2/3", 0.6684], ["In", "2c", 0, 0, 0.2474], ["In", "2d", "1/3", "2/3", 0.4168], ["In", "2d", "1/3", "2/3", 0.919]], "relaxed_in": "r²SCAN", "starting_structure": "a calculated one from the Alexandria database"}, "values": {"filled_shells": {"Rh 4d": {"electrons_per_atom": 8.5, "centre_eV": -2.39, "lower_mark_eV": -4.5, "upper_mark_eV": -1.0}, "Pt 5d": {"electrons_per_atom": 9.1, "centre_eV": -3.72, "lower_mark_eV": -5.5, "upper_mark_eV": -1.9}, "In 5s": {"electrons_per_atom": 0.9, "centre_eV": -7.13, "lower_mark_eV": -9.5, "upper_mark_eV": -4.2}, "In 5p": {"electrons_per_atom": 2.0, "centre_eV": -4.4, "lower_mark_eV": -8.2, "upper_mark_eV": -1.3}}, "states_at_the_fermi_level_per_eV_per_atom": 0.5, "mean_states_per_eV_per_atom_in_ranges_from_the_fermi_level": {"−1.5 to 0 eV": 0.45, "−0.3 to 0 eV": 0.73, "0 to 0.3 eV": 0.51, "0 to 1.5 eV": 0.38}, "shares_at_the_fermi_level_percent": {"Rh 4d": 53, "In 5p": 24, "Pt 5d": 12, "In 5s": 3, "the rest": 8}, "states_at_the_fermi_level_per_eV_per_atom_of_its_element": {"Rh 4d": 0.79, "Pt 5d": 0.37, "In 5s": 0.034, "In 5p": 0.24}}, "ground_state": {"method": "r²SCAN", "program": "our DFT code", "energy_above_hull_meV_per_atom": 71, "magnetic_order": "none"}, "notes_on_the_results": {"notes": ["Within 1.5 eV of the Fermi level the density of states, per eV and atom and averaged over about 0.1 eV, is highest (1.35) at the lower end of that range. Within 1.5 eV of the Fermi level it is lowest (0.21) at −0.60 eV."]}, "run_times": {"this_property": ["Our DFT code, r²SCAN single point with density of states (12 atoms, 324 k-points, 1,734-point k-mesh for the density of states): 54 s on 16 vCPUs (Intel Xeon)."]}}